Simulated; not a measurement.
{"formula": "CsTl2BiBr6", "space_group": "R3", "property": "relaxed structure and formation energy", "method": {"name": "r²SCAN+rVV10", "program": "dft"}, "notes": ["A learned potential took the relaxation's first steps, and DFT finished it. No distortion of lower symmetry was looked for, except any that an order of spins or orbitals brings, so the crystal may be unstable against one.", "The values with spin–orbit coupling rest on a further run, with no atom moved. All the others leave it out. In our tests on four compounds of Pb, formation energies lay 0.12 eV per atom below measured enthalpies on average without the coupling, and 0.03 below with it.", "The hull is built from a list of measured and predicted phases of these elements, in the same method. Most of those were relaxed by a learned potential and then loosely by DFT, which in a few left the potential's cell as it was.", "Without spin–orbit coupling, which lowers free atoms of Tl, Pb, Bi and Po, the cohesive energy is too high.", "A label such as Tl1 counts that element's sites, in the structure's order.", "The formation energy is relative to bcc Cs, hcp Tl, rhombohedral Bi and solid Br₂.", "Our list of phases has no other structure of this formula, so none was compared.", "Without spin–orbit coupling, the gap in r²SCAN+rVV10 of a compound of Pb, Bi or Po can be far wider than the real one, as it is in PbTe and Bi₂Te₃.", "With spin–orbit coupling a gap in r²SCAN+rVV10 is usually too narrow, so it needn't be nearer the real one than the gap without."], "caution": "Some of these results are doubtful; see the notes after them.", "values": {"formation_energy_eV_per_atom": -1.093, "energy_above_hull_meV_per_atom": 74, "cohesive_energy_eV_per_atom": 2.79, "band_gap_eV": 3.36, "gap_is_direct": false, "least_direct_gap_eV": 3.45, "density_g_per_cm3": 5.05, "volume_Å3_per_atom": 40.44, "magnetic_order": "none", "formation_energy_with_spin_orbit_eV_per_atom": -1.02, "band_gap_with_spin_orbit_eV": 2.34, "least_direct_gap_with_spin_orbit_eV": 2.38, "dimensions_of_bonding": 3, "is_polar": true, "nearest_neighbours_Å": {"Bi–Br": 2.87, "Tl–Br": 3.24, "Cs–Br": 3.48}, "neighbours": {"Cs": "6 Br (3 at 3.48 and 3 at 3.66 Å) [CsBr₆ octahedron, angles 78 to 112°]", "Tl1": "6 Br (3 at 3.24 and 3 at 3.38 Å)", "Tl2": "6 Br at 3.29 Å", "Bi": "6 Br (3 at 2.87 and 3 at 2.88 Å) [BiBr₆ octahedron, angles 84 to 99°]", "Br1": "1 Bi at 2.87 Å, 2 Tl at 3.29 and 3.38 Å and 1 Cs at 3.66 Å", "Br2": "1 Bi at 2.88 Å, 2 Tl at 3.24 and 3.29 Å and 1 Cs at 3.48 Å"}, "lowest_mixture_of_other_formulas": [{"formula": "Cs3Bi2Br9", "space_group": "P6_3/mmc", "share_of_atoms": 0.467, "formation_energy_eV_per_atom": -1.427, "structure_is_by_analogy": true}, {"formula": "TlBr", "space_group": "Pm-3m", "share_of_atoms": 0.267, "formation_energy_eV_per_atom": -0.954, "structure_is_from": "the Materials Project"}, {"formula": "Tl2BiBr5", "space_group": "Pnma", "share_of_atoms": 0.267, "formation_energy_eV_per_atom": -0.925, "structure_is_by_analogy": true}], "energy_above_that_mixture_meV_per_atom": 74}, "structure": {"cell": {"a": 8.312, "c": 20.273}, "sites": [["Cs", "3a", 0, 0, 0], ["Tl", "3a", 0, 0, 0.209], ["Tl", "3a", 0, 0, 0.737], ["Bi", "3a", 0, 0, 0.5269], ["Br", "9b", 0.0606, 0.3633, 0.1161], ["Br", "9b", 0.089, 0.7085, 0.2839]], "relaxed_in": "r²SCAN+rVV10", "before_relaxation": {"source": "a calculated one from the Alexandria database", "space_group": "R3", "cell": {"a": 8.357, "c": 22}, "sites": [["Cs", "3a", 0, 0, 0], ["Tl", "3a", 0, 0, 0.1984], ["Tl", "3a", 0, 0, 0.7149], ["Bi", "3a", 0, 0, 0.5164], ["Br", "9b", 0.0487, 0.3674, 0.1118], ["Br", "9b", 0.0789, 0.6948, 0.267]]}}, "notes_on_the_results": {"notes": ["The crystal's relaxation moved far from the starting structure.", "Through its 6 Br, Tl1 shares edges with 3 Bi, and corners with 6 Tl (Tl–Br–Tl 113 to 144°). Through its 6 Br, Tl2 shares a face with 1 Bi, and corners with 6 Tl (Tl–Br–Tl 113 to 144°) and 3 Bi. Through its 6 Br, Bi shares a face with 1 Tl, edges with 3 Tl, and corners with 3 Tl. That count leaves out Cs.", "The Cs₃Bi₂Br₉ in the mixture lies 4 meV per atom below a measured form, which is in space group P-3m1 (COD 2106376).", "No moments survive from a start with parallel spins.", "The band gap is indirect, from Γ to a point near k = (0.25, −0.17, 0.82). The least direct gap lies at a point near k = (0.17, −0.11, 0.68). Here k is in the reciprocal axes of the conventional cell."], "on_the_method": {"known_error": "On compounds with a large volume per atom in our tests, it missed measured formation enthalpies by 0.06 eV per atom and volumes by 1.7% on average. Its competing phases and elements may have used any of our builds. Put on one zero, their energies agreed within 0.13 meV per atom in nine of ten, but about one magnetic run in fifty ended in another state."}}, "run_times": {"relaxation_and_ground_state": ["The learned potential PET-MAD, first guess at the structure, which DFT may not use (10 atoms): 8 s on 4 vCPUs (Intel Xeon).", "r²SCAN+rVV10 single point, 2 runs (10 atoms): 7 s (16 k-points) and 23 s (3×3×3 k-mesh, spin-polarised) on 4 vCPUs (Intel Xeon).", "r²SCAN+rVV10 relaxation, 2 runs (10 atoms): 8 s (98 k-points, 2 steps) and 14 s (3×3×3 k-mesh, 9 steps) on 16 vCPUs (Intel Xeon).", "r²SCAN+rVV10 single point with band energies, 2 runs (10 atoms, 3×3×3 k-mesh, bands at 44 k-points): 5 s each on 16 vCPUs (AMD EPYC).", "r²SCAN+rVV10 single point with band energies, 2 runs (10 atoms, 3×3×3 k-mesh): 19 s (bands at 25 k-points) and 22 s (bands at 30 k-points) on 4 vCPUs (Intel Xeon).", "r²SCAN+rVV10+SOC single point with band energies, 2 runs (10 atoms, 16 k-points): 5 s (bands at 11 k-points) and 8 s (with a search for the band edges over many further k-points) on 16 vCPUs.", "Together these used 17 vCPU-minutes."]}}